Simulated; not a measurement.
{"formula": "V5Co", "space_group": "Cmmm", "property": "magnetic ordering temperature, exchange couplings and magnons", "method": {"name": "r²SCAN linear response, with a classical Monte Carlo", "program": "The DFT code and UppASD 6.0.2"}, "notes": ["The spins are turned slightly, with all the electrons free to relax, and the energy is mapped on E = −Σ J e·e over pairs of unit vectors, so a positive J favours parallel spins.", "The Curie–Weiss temperature is much rougher than an ordering temperature, and can have the wrong sign where couplings compete.", "A coupling's neighbours are the number of such pairs that an atom of its first site has, on average.", "An element's sites are numbered as they come in the structure.", "The remaining notes are on the crystal's structure and ground state.", "r²SCAN can give a metal moments that are too large, or that the real one lacks, and can choose the wrong order."], "caution": "Some of these results are doubtful; see the notes after them.", "values": {"curie_temperature_K": 181, "mean_field_temperature_K": 241, "curie_weiss_temperature_K": 74, "model_keeps_the_order": true, "magnon_bandwidth_meV": 384, "mean_spins_with_what_they_induce_μB": {"V1": 0.33, "V3": 0.27, "Co": 0.71}, "chief_couplings": [{"pair": "V3–Co", "distance_Å": 2.49, "neighbours": 2, "spins": "opposed", "J_meV": -3.5}, {"pair": "V3–Co", "distance_Å": 5.09, "neighbours": 2, "spins": "opposed", "J_meV": -2.2}, {"pair": "V1–Co", "distance_Å": 2.57, "neighbours": 4, "spins": "parallel", "J_meV": 0.8}, {"pair": "V3–V3", "distance_Å": 2.6, "neighbours": 2, "spins": "parallel", "J_meV": -2.1}, {"pair": "V3–V3", "distance_Å": 2.95, "neighbours": 2, "spins": "parallel", "J_meV": -1.4}, {"pair": "V1–V3", "distance_Å": 2.9, "neighbours": 4, "spins": "opposed", "J_meV": -0.7}, {"pair": "V1–V1", "distance_Å": 2.95, "neighbours": 2, "spins": "parallel", "J_meV": 0.27}, {"pair": "Co–Co", "distance_Å": 2.95, "neighbours": 2, "spins": "parallel", "J_meV": 15.3}, {"pair": "Co–Co", "distance_Å": 5.14, "neighbours": 4, "spins": "parallel", "J_meV": 3.4}, {"pair": "Co–Co", "distance_Å": 5.91, "neighbours": 2, "spins": "parallel", "J_meV": -3.7}]}, "structure": {"cell": {"a": 2.953, "b": 12.288, "c": 4.201}, "sites": [["V", "2a", 0, 0, 0], ["V", "4i", 0, 0.3331, 0], ["V", "4j", 0, 0.1631, 0.5], ["Co", "2c", 0.5, 0, 0.5]], "relaxed_in": "r²SCAN", "starting_structure": "a calculated one from the Alexandria database"}, "ground_state": {"method": "r²SCAN", "program": "dft", "energy_above_hull_meV_per_atom": null, "magnetic_order": "ferrimagnetic"}, "notes_on_the_results": {"notes": ["In this calculation it is a metal. The moment on V2 (0.24 μB) counts as induced, and not as a spin. Induced moments are by Hirshfeld's partitioning. The spins of V1 are given the atoms' own moments, by Hirshfeld's partitioning, since the DFT code's figure for the moment that turns with each is much smaller, or of the other sign. The magnons depend on that choice, and are rough.", "All of one atom's couplings add up to: V1 +13.6, V3 +14.8, Co +92.8 meV. In such a sum each counts as positive where it favours this order. The model fades them out between 12 and 24 Å, and each sum is of the faded ones, though the chief couplings are given whole. In the model, parallel spins lie 20 meV per spin above this order, with the structure held.", "In the model this order is stable against every small turn, so no spiral, canting or other order lies lower.", "Moments this small change their size as they turn, which the model leaves out, so the temperatures may be wrong by a factor of two or more. Couplings that oppose this order cancel 39% of those that favour it. The Monte Carlo's figure is sensitive to errors in that share. In a ferrimagnet the Curie–Weiss temperature describes only the susceptibility far above the transition, and says little about the transition itself.", "The magnons are from linear spin-wave theory without anisotropy, and the stiffness D of ħω = Dq² is 3920 meV Å², the geometric mean of three principal values that run from 3000 to 5600. That is an exchange stiffness A of 5.3 pJ/m. The stiffness is for the crystal's own net moment, which is 0.52 times the sum of the model's spins. But the long waves depend too much on distant couplings for that to be given as a value. The higher magnons would be broadened by the electrons' spin flips. The model holds these small moments at a fixed size, so its magnons may be far off.", "The response is on a k-mesh of 1,296 points, with a smearing of 0.1 eV.", "A metal's distant couplings converge slowly. In our test on 142 metals of up to 16 atoms, by the force theorem, a k-mesh 1.5 times as fine, with the couplings faded out by 36 Å, changed the mean-field temperature by a median 1%. It changed those stiffnesses and magnon speeds that we would give as values by a median 3%, and one in ten by over 14%, and it reversed the order's stability against small turns in 9 of the metals.", "The remaining notes are on the crystal's structure and ground state.", "The energy above the hull isn't given, since it didn't pass our checks."]}, "run_times": {"this_property": ["r²SCAN single point (6 atoms, 216 k-points, spin-polarised, light settings): 7 s on 4 vCPUs (AMD EPYC).", "r²SCAN single point with exchange couplings (6 atoms, 1,296 k-points, spin-polarised): 12 min on 8 vCPUs (Intel Xeon).", "UppASD, classical Heisenberg Monte Carlo temperature scan with the model's ground state and spin waves (4 spins and 6,100 couplings per cell, supercells of some thousands of spins): 11 min on 4 vCPUs (AMD EPYC).", "Together these used 2.4 vCPU-hours."]}}